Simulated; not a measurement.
{"material": "Al₃Sc(111) on Si-ended W₅Si₃(110) (W₅Si₃ structure)", "family": "metal films on silicides and a germanide", "design": {"metal": "Al3Sc(111)", "substrate": "W5Si3(110):Si"}, "interface": "Al₃Sc(111) on Si-ended W₅Si₃(110) (W₅Si₃ structure)", "metal_structure": "L1₂", "model": "A clean film on a clean face, at 0 K. It is strained to a common cell with at least six of its atoms to a layer, and never to a smaller one or a multiple of that, even where the two lattices match, so it usually meets the face at many different sites. The work of adhesion is the work to part them, or twice the metal's surface energy if that is less. The contact angle follows from it by the Young–Dupré equation.", "method": "r²SCAN+rVV10 with PAW at 450 eV, in the DFT code. The learned potential PET-MAD searched for the face's reconstruction and the film's placing, and DFT relaxed the lowest that it found, with the ceramic's lower half held and the film's outer layers rigid. There is no dipole correction. Each material's crystal and surface energy, and an insulator's band edges, were calculated once beforehand, and aren't among this design's timed runs.", "check_against_measurements": {"summary": "No measurement of wetting was found for these crystals, so the values are unchecked. On insulating oxides and halides, the same method's changes were 0.73 J/m² off, against 0.84 for predicting none.", "properties": {}}, "known_limit": "The work to part is the strained film's, while the metal's surface energy is the unstrained one. The contact angle, the cap on the work of adhesion and any interface energy therefore mix the two, and may be biased where the strain changes the film's area by over 5%, as it does in this cell. The size of that bias wasn't calculated.", "warnings": ["This face's ending names its highest atoms, or an ionic crystal's highest cation, which needn't make up its whole outer plane.", "The film is perfectly ordered, and none of its elements is let gather at a face. Its contact angle is only formal."], "work_of_adhesion_J_per_m2": 2.39, "work_to_part_J_per_m2": 2.39, "work_to_part_before_sides_relax_J_per_m2": 2.66, "work_to_part_by_PET_MAD_J_per_m2": 1.87, "given_back_as_sides_relax_J_per_m2": {"film": 0.18, "ceramic": 0.09}, "contact_angle_degrees": 54, "metal_surface_energy_J_per_m2": 1.5, "ceramic_surface_energy_mean_of_both_faces_J_per_m2": 2.75, "first_layer_above_highest_ceramic_atom_angstrom": 1.88, "first_layer_to_nearest_ceramic_atom": {"Al–W": {"least_angstrom": 2.79, "mean_angstrom": 3.3, "film_atoms": 15, "film_atoms_near_the_least": 3, "near_means_within_angstrom": 0.35}, "Al–Si": {"least_angstrom": 2.47, "mean_angstrom": 2.85, "film_atoms": 15, "film_atoms_near_the_least": 7, "near_means_within_angstrom": 0.35}, "Sc–W": {"least_angstrom": 3.1, "mean_angstrom": 3.36, "film_atoms": 5, "film_atoms_near_the_least": 3, "near_means_within_angstrom": 0.35}, "Sc–Si": {"least_angstrom": 2.6, "mean_angstrom": 2.86, "film_atoms": 5, "film_atoms_near_the_least": 4, "near_means_within_angstrom": 0.35}}, "in_the_top_angstrom_of_a_cell_of_the_bare_face": "3 Si", "area_angstrom2": 133.9, "film_principal_strains": [-0.0132, -0.0586], "angle_as_laid_between_film_shortest_in_plane_bond_and_face_shortest_repeat_degrees": 28.8, "k_mesh": [3, 2, 1], "crystals": ["W₅Si₃ is indexed in I4/mcm, with a = 9.601 Å, c = 4.930 Å, as DFT relaxed it. It started from the Materials Project's entry mp-31219, which PET-MAD relaxed first.", "Al₃Sc is indexed in Pm-3m, with a = 4.079 Å, as DFT relaxed it. It started from the Materials Project's entry mp-2121, which PET-MAD relaxed first."], "structure_relaxed_by_PET_MAD": {"cell_angstrom": [[3.366, 9.269, 0.0], [-14.445, 0.0, 0.0], [0.0, 0.0, 32.729]], "elements": ["W", "W", "W", "W", "W", "W", "W", "W", "Si", "Si", "Si", "Si", "W", "W", "W", "W", "W", "W", "W", "W", "Si", "Si", "Si", "Si", "Si", "Si", "Si", "Si", "W", "W", "W", "W", "W", "W", "W", "W", "W", "W", "W", "W", "W", "W", "W", "W", "Si", "Si", "Si", "Si", "W", "W", "W", "W", "W", "W", "W", "W", "Si", "Si", "Si", "Si", "Si", "Si", "Si", "Si", "W", "W", "W", "W", "W", "W", "W", "W", "Si", "Si", "Si", "Si", "W", "W", "W", "W", "W", "W", "W", "W", "Si", "Si", "Si", "Si", "Si", "Si", "Si", "Si", "W", "W", "W", "W", "W", "W", "W", "W", "W", "W", "W", "W", "W", "W", "W", "W", "Si", "Si", "Si", "Si", "W", "W", "W", "W", "W", "W", "W", "W", "Si", "Si", "Si", "Si", "Si", "Si", "Si", "Si", "Al", "Al", "Al", "Al", "Al", "Al", "Al", "Al", "Al", "Al", "Al", "Al", "Al", "Al", "Al", "Sc", "Sc", "Sc", "Sc", "Sc", "Al", "Al", "Al", "Al", "Al", "Al", "Al", "Al", "Al", "Al", "Al", "Al", "Al", "Al", "Al", "Sc", "Sc", "Sc", "Sc", "Sc", "Al", "Al", "Al", "Al", "Al", "Al", "Al", "Al", "Al", "Al", "Al", "Al", "Al", "Al", "Al", "Sc", "Sc", "Sc", "Sc", "Sc", "Al", "Al", "Al", "Al", "Al", "Al", "Al", "Al", "Al", "Al", "Al", "Al", "Al", "Al", "Al", "Sc", "Sc", "Sc", "Sc", "Sc"], "positions_angstrom": [[-3.563, 3.916, 5.769], [-10.785, 3.916, 5.769], [-1.88, 8.55, 5.769], [-9.102, 8.55, 5.769], [-1.138, 3.035, 5.77], [-8.361, 3.035, 5.77], [0.544, 7.67, 5.77], [-6.678, 7.67, 5.77], [-3.191, 1.157, 5.5], [-10.413, 1.157, 5.5], [-1.508, 5.792, 5.5], [-8.73, 5.792, 5.5], [-0.924, 0.335, 6.568], [-8.146, 0.335, 6.568], [0.759, 4.969, 6.568], [-6.464, 4.969, 6.568], [-5.456, 1.98, 6.569], [-12.678, 1.98, 6.569], [-3.773, 6.614, 6.569], [-10.995, 6.614, 6.569], [-4.51, 4.259, 7.984], [-11.732, 4.259, 7.984], [-2.827, 8.893, 7.984], [-10.05, 8.893, 7.984], [-0.186, 2.692, 7.984], [-7.409, 2.692, 7.984], [1.497, 7.326, 7.984], [-5.726, 7.326, 7.984], [-2.771, 2.309, 7.965], [-9.994, 2.309, 7.965], [-1.088, 6.944, 7.965], [-8.311, 6.944, 7.965], [-3.608, 0.009, 7.967], [-10.83, 0.009, 7.967], [-1.925, 4.643, 7.967], [-9.147, 4.643, 7.967], [-5.428, 1.971, 9.3], [-12.65, 1.971, 9.3], [-3.745, 6.605, 9.3], [-10.968, 6.605, 9.3], [-0.952, 0.346, 9.299], [-8.175, 0.346, 9.299], [0.731, 4.98, 9.299], [-6.492, 4.98, 9.299], [-3.19, 1.16, 10.248], [-10.412, 1.16, 10.248], [-1.507, 5.794, 10.248], [-8.729, 5.794, 10.248], [-1.062, 3.008, 10.334], [-8.284, 3.008, 10.334], [0.621, 7.643, 10.334], [-6.601, 7.643, 10.334], [-3.636, 3.943, 10.335], [-10.859, 3.943, 10.335], [-1.953, 8.577, 10.335], [-9.176, 8.577, 10.335], [1.262, 3.476, 11.352], [-5.96, 3.476, 11.352], [2.945, 8.11, 11.352], [-4.277, 8.11, 11.352], [0.421, 1.159, 11.352], [-6.802, 1.159, 11.352], [2.104, 5.793, 11.352], [-5.119, 5.793, 11.352], [-4.475, 1.626, 12.37], [-11.694, 1.629, 12.372], [-2.789, 6.26, 12.367], [-10.016, 6.252, 12.367], [-1.905, 0.696, 12.369], [-9.125, 0.697, 12.374], [-0.22, 5.327, 12.371], [-7.446, 5.32, 12.369], [-2.35, 3.474, 12.472], [-9.573, 3.473, 12.482], [-0.667, 8.108, 12.472], [-7.893, 8.099, 12.466], [-0.101, 2.66, 13.387], [-7.325, 2.657, 13.388], [1.586, 7.297, 13.378], [-5.639, 7.3, 13.381], [-4.599, 4.297, 13.382], [-11.82, 4.289, 13.392], [-2.914, 8.927, 13.39], [-10.134, 8.931, 13.384], [-5.343, 1.949, 14.775], [-12.57, 1.943, 14.786], [-3.657, 6.573, 14.768], [-10.873, 6.572, 14.771], [-1.04, 0.377, 14.767], [-8.252, 0.374, 14.787], [0.651, 5.017, 14.776], [-6.585, 5.015, 14.772], [-0.248, 9.27, 14.765], [-7.469, 9.264, 14.749], [-1.924, 4.633, 14.766], [-9.153, 4.625, 14.79], [-2.773, 2.325, 14.77], [-9.993, 2.316, 14.795], [-1.081, 6.955, 14.771], [-8.311, 6.948, 14.758], [-4.532, 4.29, 16.087], [-11.747, 4.274, 16.124], [-2.839, 8.891, 16.145], [-10.078, 8.903, 16.103], [-0.178, 2.68, 16.144], [-7.389, 2.692, 16.125], [1.531, 7.332, 16.087], [-5.699, 7.312, 16.101], [-2.401, 3.489, 17.202], [-9.587, 3.434, 17.251], [-0.613, 8.086, 17.204], [-7.894, 8.082, 17.176], [-1.929, 0.75, 17.125], [-9.168, 0.666, 17.157], [-0.252, 5.28, 17.145], [-7.467, 5.32, 17.169], [-4.483, 1.571, 17.144], [-11.682, 1.574, 17.16], [-2.735, 6.29, 17.129], [-10.001, 6.246, 17.167], [0.438, 1.165, 18.102], [-6.829, 1.184, 18.08], [2.084, 5.849, 18.089], [-5.096, 5.814, 18.085], [-13.146, 3.478, 18.078], [-5.906, 3.506, 18.088], [-11.509, 8.142, 18.085], [-4.289, 8.128, 18.1], [-14.258, 10.533, 19.624], [-10.036, 14.281, 20.166], [-19.31, 12.446, 19.832], [-15.032, 15.98, 20.186], [-20.186, 17.958, 20.012], [-8.443, 18.832, 20.188], [-21.878, 13.369, 19.868], [-16.73, 11.465, 20.169], [-12.529, 15.151, 19.63], [-17.669, 17.039, 20.037], [-10.46, 17.052, 19.948], [-9.473, 11.46, 20.179], [-15.605, 18.928, 20.176], [-14.624, 13.32, 19.946], [-19.739, 15.255, 19.605], [-12.045, 12.327, 19.735], [-7.856, 16.087, 20.319], [-17.239, 14.248, 20.32], [-13.076, 17.949, 19.736], [-21.434, 10.59, 20.033], [-13.074, 13.682, 22.327], [-8.89, 17.385, 22.541], [-18.196, 15.56, 22.529], [-17.312, 9.933, 22.465], [-22.408, 11.834, 22.471], [-10.564, 12.728, 22.466], [-20.718, 16.475, 22.529], [-15.608, 14.579, 22.542], [-11.409, 18.322, 22.329], [-19.879, 10.915, 22.472], [-12.658, 10.925, 22.447], [-8.417, 14.566, 22.536], [-17.778, 12.72, 22.537], [-13.497, 16.474, 22.444], [-18.621, 18.328, 22.461], [-10.969, 15.532, 22.476], [-10.11, 9.95, 22.509], [-16.079, 17.365, 22.512], [-15.205, 11.825, 22.474], [-20.296, 13.712, 22.374], [-11.089, 11.216, 24.874], [-21.299, 14.924, 24.874], [-16.194, 13.07, 24.874], [-11.959, 16.778, 24.874], [-17.064, 18.631, 24.874], [-13.642, 12.143, 24.874], [-9.406, 15.851, 24.874], [-18.746, 13.997, 24.874], [-14.511, 17.704, 24.874], [-22.982, 10.29, 24.874], [-11.524, 13.997, 24.874], [-7.289, 17.704, 24.874], [-16.629, 15.851, 24.874], [-15.759, 10.29, 24.874], [-20.864, 12.143, 24.874], [-9.841, 18.631, 24.874], [-8.972, 13.07, 24.874], [-18.312, 11.216, 24.874], [-14.076, 14.924, 24.874], [-19.181, 16.778, 24.874], [-14.203, 10.598, 27.229], [-9.967, 14.306, 27.229], [-19.307, 12.452, 27.229], [-15.072, 16.16, 27.229], [-20.177, 18.013, 27.229], [-8.284, 18.94, 27.229], [-21.86, 13.379, 27.229], [-16.755, 11.525, 27.229], [-12.52, 15.233, 27.229], [-17.624, 17.086, 27.229], [-10.402, 17.086, 27.229], [-9.533, 11.525, 27.229], [-15.507, 18.94, 27.229], [-14.637, 13.379, 27.229], [-19.742, 15.233, 27.229], [-12.085, 12.452, 27.229], [-7.85, 16.16, 27.229], [-17.19, 14.306, 27.229], [-12.954, 18.013, 27.229], [-21.425, 10.598, 27.229]]}, "structure_relaxed_by_DFT": {"cell_angstrom": [[3.366, 9.269, 0.0], [-14.445, 0.0, 0.0], [0.0, 0.0, 32.729]], "elements": ["W", "W", "W", "W", "W", "W", "W", "W", "Si", "Si", "Si", "Si", "W", "W", "W", "W", "W", "W", "W", "W", "Si", "Si", "Si", "Si", "Si", "Si", "Si", "Si", "W", "W", "W", "W", "W", "W", "W", "W", "W", "W", "W", "W", "W", "W", "W", "W", "Si", "Si", "Si", "Si", "W", "W", "W", "W", "W", "W", "W", "W", "Si", "Si", "Si", "Si", "Si", "Si", "Si", "Si", "W", "W", "W", "W", "W", "W", "W", "W", "Si", "Si", "Si", "Si", "W", "W", "W", "W", "W", "W", "W", "W", "Si", "Si", "Si", "Si", "Si", "Si", "Si", "Si", "W", "W", "W", "W", "W", "W", "W", "W", "W", "W", "W", "W", "W", "W", "W", "W", "Si", "Si", "Si", "Si", "W", "W", "W", "W", "W", "W", "W", "W", "Si", "Si", "Si", "Si", "Si", "Si", "Si", "Si", "Al", "Al", "Al", "Al", "Al", "Al", "Al", "Al", "Al", "Al", "Al", "Al", "Al", "Al", "Al", "Sc", "Sc", "Sc", "Sc", "Sc", "Al", "Al", "Al", "Al", "Al", "Al", "Al", "Al", "Al", "Al", "Al", "Al", "Al", "Al", "Al", "Sc", "Sc", "Sc", "Sc", "Sc", "Al", "Al", "Al", "Al", "Al", "Al", "Al", "Al", "Al", "Al", "Al", "Al", "Al", "Al", "Al", "Sc", "Sc", "Sc", "Sc", "Sc", "Al", "Al", "Al", "Al", "Al", "Al", "Al", "Al", "Al", "Al", "Al", "Al", "Al", "Al", "Al", "Sc", "Sc", "Sc", "Sc", "Sc"], "positions_angstrom": [[-3.563, 3.916, 5.769], [-10.785, 3.916, 5.769], [-1.88, 8.55, 5.769], [-9.102, 8.55, 5.769], [-1.138, 3.035, 5.77], [-8.361, 3.035, 5.77], [0.544, 7.67, 5.77], [-6.678, 7.67, 5.77], [-3.191, 1.157, 5.5], [-10.413, 1.157, 5.5], [-1.508, 5.792, 5.5], [-8.73, 5.792, 5.5], [-0.924, 0.335, 6.568], [-8.146, 0.335, 6.568], [0.759, 4.969, 6.568], [-6.464, 4.969, 6.568], [-5.456, 1.98, 6.569], [-12.678, 1.98, 6.569], [-3.773, 6.614, 6.569], [-10.995, 6.614, 6.569], [-4.51, 4.259, 7.984], [-11.732, 4.259, 7.984], [-2.827, 8.893, 7.984], [-10.05, 8.893, 7.984], [-0.186, 2.692, 7.984], [-7.409, 2.692, 7.984], [1.497, 7.326, 7.984], [-5.726, 7.326, 7.984], [-2.771, 2.309, 7.965], [-9.994, 2.309, 7.965], [-1.088, 6.944, 7.965], [-8.311, 6.944, 7.965], [-3.608, 0.009, 7.967], [-10.83, 0.009, 7.967], [-1.925, 4.643, 7.967], [-9.147, 4.643, 7.967], [-5.428, 1.971, 9.3], [-12.65, 1.971, 9.3], [-3.745, 6.605, 9.3], [-10.968, 6.605, 9.3], [-0.952, 0.346, 9.299], [-8.175, 0.346, 9.299], [0.731, 4.98, 9.299], [-6.492, 4.98, 9.299], [-3.19, 1.16, 10.248], [-10.412, 1.16, 10.248], [-1.507, 5.794, 10.248], [-8.729, 5.794, 10.248], [-1.062, 3.008, 10.334], [-8.284, 3.008, 10.334], [0.621, 7.643, 10.334], [-6.601, 7.643, 10.334], [-3.636, 3.943, 10.335], [-10.859, 3.943, 10.335], [-1.953, 8.577, 10.335], [-9.176, 8.577, 10.335], [1.262, 3.476, 11.352], [-5.96, 3.476, 11.352], [2.945, 8.11, 11.352], [-4.277, 8.11, 11.352], [0.421, 1.159, 11.352], [-6.802, 1.159, 11.352], [2.104, 5.793, 11.352], [-5.119, 5.793, 11.352], [-4.477, 1.626, 12.363], [-11.692, 1.628, 12.372], [-2.79, 6.265, 12.362], [-10.012, 6.251, 12.372], [-1.904, 0.695, 12.362], [-9.131, 0.697, 12.371], [-0.221, 5.326, 12.364], [-7.454, 5.321, 12.372], [-2.342, 3.477, 12.468], [-9.573, 3.47, 12.498], [-0.671, 8.115, 12.469], [-7.891, 8.105, 12.476], [-0.083, 2.659, 13.377], [-7.326, 2.656, 13.378], [1.583, 7.29, 13.364], [-5.64, 7.296, 13.371], [-4.6, 4.291, 13.363], [-11.818, 4.288, 13.376], [-2.929, 8.937, 13.378], [-10.138, 8.929, 13.373], [-5.341, 1.962, 14.753], [-12.562, 1.94, 14.776], [-3.658, 6.567, 14.748], [-10.871, 6.567, 14.763], [-1.046, 0.37, 14.748], [-8.264, 0.377, 14.776], [0.658, 5.026, 14.753], [-6.592, 5.01, 14.762], [-0.251, 9.276, 14.745], [-7.472, 9.261, 14.757], [-1.92, 4.637, 14.743], [-9.156, 4.622, 14.819], [-2.759, 2.322, 14.745], [-9.992, 2.313, 14.811], [-1.09, 6.962, 14.746], [-8.309, 6.947, 14.763], [-4.538, 4.285, 16.051], [-11.738, 4.273, 16.114], [-2.828, 8.896, 16.082], [-10.094, 8.894, 16.082], [-0.185, 2.691, 16.081], [-7.396, 2.695, 16.112], [1.531, 7.325, 16.05], [-5.695, 7.296, 16.083], [-2.397, 3.503, 17.173], [-9.594, 3.412, 17.28], [-0.611, 8.101, 17.176], [-7.892, 8.099, 17.162], [-1.952, 0.759, 17.119], [-9.148, 0.644, 17.15], [-0.257, 5.319, 17.12], [-7.466, 5.355, 17.186], [-4.453, 1.596, 17.12], [-11.715, 1.568, 17.155], [-2.713, 6.276, 17.118], [-9.978, 6.274, 17.188], [0.392, 1.202, 18.05], [-6.79, 1.161, 18.035], [2.088, 5.86, 18.056], [-5.067, 5.791, 18.054], [-13.188, 3.484, 18.033], [-5.901, 3.518, 18.056], [-11.544, 8.142, 18.053], [-4.231, 8.124, 18.05], [-14.261, 10.532, 19.652], [-10.02, 14.272, 20.132], [-19.302, 12.466, 19.732], [-15.039, 15.985, 20.141], [-20.198, 17.973, 19.893], [-8.429, 18.83, 20.14], [-21.862, 13.394, 19.746], [-16.741, 11.468, 20.133], [-12.524, 15.145, 19.658], [-17.65, 17.04, 19.925], [-10.445, 17.033, 19.941], [-9.472, 11.452, 20.106], [-15.607, 18.922, 20.107], [-14.642, 13.313, 19.947], [-19.736, 15.262, 19.625], [-12.064, 12.348, 19.71], [-7.84, 16.083, 20.266], [-17.253, 14.254, 20.268], [-13.044, 17.949, 19.708], [-21.429, 10.596, 19.924], [-13.086, 13.672, 22.296], [-8.885, 17.372, 22.485], [-18.199, 15.558, 22.471], [-17.312, 9.93, 22.412], [-22.407, 11.834, 22.397], [-10.566, 12.726, 22.41], [-20.72, 16.474, 22.468], [-15.62, 14.572, 22.484], [-11.407, 18.308, 22.296], [-19.882, 10.917, 22.396], [-12.66, 10.919, 22.381], [-8.424, 14.563, 22.484], [-17.776, 12.714, 22.485], [-13.499, 16.469, 22.381], [-18.619, 18.331, 22.393], [-10.976, 15.52, 22.399], [-10.107, 9.955, 22.414], [-16.075, 17.369, 22.418], [-15.205, 11.81, 22.4], [-20.297, 13.707, 22.288], [-11.094, 11.206, 24.811], [-21.303, 14.914, 24.811], [-16.198, 13.06, 24.811], [-11.963, 16.767, 24.811], [-17.068, 18.621, 24.811], [-13.646, 12.133, 24.811], [-9.411, 15.84, 24.811], [-18.751, 13.987, 24.811], [-14.516, 17.694, 24.811], [-22.986, 10.279, 24.811], [-11.528, 13.987, 24.811], [-7.293, 17.694, 24.811], [-16.633, 15.84, 24.811], [-15.764, 10.279, 24.811], [-20.868, 12.133, 24.811], [-9.846, 18.621, 24.811], [-8.976, 13.06, 24.811], [-18.316, 11.206, 24.811], [-14.081, 14.914, 24.811], [-19.186, 16.767, 24.811], [-14.207, 10.588, 27.166], [-9.972, 14.296, 27.166], [-19.312, 12.442, 27.166], [-15.076, 16.149, 27.166], [-20.181, 18.003, 27.166], [-8.289, 18.93, 27.166], [-21.864, 13.369, 27.166], [-16.759, 11.515, 27.166], [-12.524, 15.223, 27.166], [-17.629, 17.076, 27.166], [-10.406, 17.076, 27.166], [-9.537, 11.515, 27.166], [-15.511, 18.93, 27.166], [-14.642, 13.369, 27.166], [-19.746, 15.223, 27.166], [-12.089, 12.442, 27.166], [-7.854, 16.15, 27.166], [-17.194, 14.296, 27.166], [-12.959, 18.003, 27.166], [-21.429, 10.588, 27.166]]}, "run_times": ["search of a film's placings with PET-MAD (208 atoms): 139 s on 16 vCPUs (AMD EPYC).", "r²SCAN+rVV10 relaxation of a slab, 5 runs (80 to 208 atoms): 59 to 335 s each on 16 vCPUs (AMD EPYC, Intel Xeon)."]}